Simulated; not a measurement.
{"formula": "Cu2PdF8", "space_group": "C2/m", "property": "electric field gradients and quadrupole couplings", "method": {"name": "r²SCAN+U+rVV10 (U = 3 eV on Cu)", "program": "dft", "known_error": "In our tests on 74 crystals, none a known magnet or with a U, 83 quadrupole couplings lay typically 10% from the measured ones, but small ones can be far off, and in four salts with nearly degenerate d orbitals Fe's Mössbauer splittings were mostly 1.6 to 3 times too large."}, "notes": ["The gradients are for atoms at rest. Vzz is the tensor's principal value of largest size. A coupling is the size of eQVzz/h, for the isotope's tabulated quadrupole moment Q (Stone, IAEA, INDC(NDS)-0833, 2021). A site's number counts its element's sites in the structure's order.", "The gradients are those of the magnetic state, whose order, uneven filling of the orbitals or slight distortion can give a site a gradient or an asymmetry that the structure's symmetry forbids. Where it makes a site's atoms differ, the largest is given. An NQR line leaves out the hyperfine field of that order, which would split it.", "The remaining notes are on the crystal's structure and ground state.", "In our tests on five chlorides and bromides, the gap in r²SCAN with a U was up to 1.5 eV too narrow. We have tested no fluoride, whose gap may be several eV too narrow.", "r²SCAN+U+rVV10 can choose the wrong magnetic order, or give one to a crystal that really has none.", "Where Cu is beyond divalent, the gap and the moments can be false: r²SCAN with a U gave both to LaCuO₃, whose films are paramagnetic metals (Wang et al., arXiv:2504.07369, 2025)."], "caution": "Some of these results are doubtful; see the notes after them.", "structure": {"cell": {"a": 7.915, "b": 7.081, "c": 4.833, "beta": 102.77}, "sites": [["Cu", "4i", 0.3234, 0, 0.526], ["Pd", "2a", 0, 0, 0], ["F", "4i", 0.1856, 0, 0.8037], ["F", "4i", 0.4475, 0, 0.2426], ["F", "8j", 0.1306, 0.1744, 0.2703]], "relaxed_in": "r²SCAN+U+rVV10 (U = 3 eV on Cu)", "starting_structure": "a calculated one from the Alexandria database"}, "values": {"sites": {"Cu": {"Vzz_1e21_V_per_m2": -20.4, "asymmetry": 0.83, "Vzz_axis": "along b", "isotope": "63Cu", "quadrupole_coupling_size_MHz": 109, "highest_NQR_line_MHz": 60.3}, "Pd": {"Vzz_1e21_V_per_m2": null}, "F1": {"Vzz_1e21_V_per_m2": 26.2, "asymmetry": 0.0}, "F2": {"Vzz_1e21_V_per_m2": -10.2, "asymmetry": 0.71}, "F3": {"Vzz_1e21_V_per_m2": 21.5, "asymmetry": 0.36}}}, "ground_state": {"method": "r²SCAN+U+rVV10", "program": "dft", "energy_above_hull_meV_per_atom": 89, "magnetic_order": "antiferromagnetic"}, "notes_on_the_results": {"notes": ["In 10²¹ V/m², Vzz comes out as −3.24 (asymmetry 0.78) at Pd. That isn't given as a value, since it's what is left of large parts that cancel, on which our codes have disagreed.", "By Löwdin's projections, Cu's d orbitals hold 9.14 electrons, and dxy + dx²−y² − (dxz + dyz)/2 − dz² is −0.71, with z along the axis of Vzz. These counts move charge from anions to cations, so they compare only between sites with like neighbours, and to about 0.03 electron. A positive imbalance makes Vzz more positive, but uneven p orbitals, which aren't counted, often outweigh it.", "Where the asymmetry is near 1, Vzz's sign and axis say little.", "The remaining notes are on the crystal's structure and ground state.", "Another structure of this formula, one built by analogy with a form of PdAu₂F₈, in space group P2_1/c, lies 53 meV per atom below the crystal.", "The electrons with a U may settle in several states, and this is the lowest that a search found in this cell."]}, "run_times": {"this_property": ["r²SCAN+U+rVV10 single point with electric field gradients (22 atoms, 162 k-points, spin-polarised): 33 s on 16 vCPUs (AMD EPYC).", "r²SCAN+U+rVV10 single point (22 atoms, 162 k-points, spin-polarised): 44 s on 16 vCPUs (AMD EPYC).", "Together these used 21 vCPU-minutes."]}}